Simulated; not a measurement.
{"formula": "Cd2SnGeAs4", "space_group": "I-4", "property": "quasiparticle band gap", "method": {"name": "G₀W₀ from HSE06, without phonons or spin–orbit coupling", "program": "dft", "known_error": "In our tests on six crystals whose gaps in r²SCAN are too narrow to start from, G₀W₀ from HSE06 without spin–orbit coupling was 0.1 to 0.5 eV wider than the measured gap."}, "notes": ["Spin–orbit coupling on Sn can narrow the gap by tenths of an eV or more where its p or d states form a band edge, above all a degenerate one.", "The DFT code gives the quasiparticle levels, and our own scripts extrapolate them in plane waves and k-points and interpolate them onto a denser mesh of k-points."], "structure": {"cell": {"a": 6.034, "c": 11.614}, "sites": [["Cd", "2a", 0, 0, 0], ["Cd", "2c", 0, 0.5, 0.25], ["Sn", "2b", 0, 0, 0.5], ["Ge", "2d", 0, 0.5, 0.75], ["As", "8g", 0.2337, 0.264, 0.6306]], "relaxed_in": "r²SCAN+rVV10", "starting_structure": "a calculated one from the Materials Project"}, "values": {"band_gap_eV": 0.46, "gap_type": "direct", "valence_top_at": "Γ", "conduction_bottom_at": "Γ", "least_direct_gap_eV": 0.46, "numerical_error_eV": 0.07, "quasiparticle_weight_at_valence_top": 0.75, "quasiparticle_weight_at_conduction_bottom": 0.76, "gap_between_the_same_states_in_HSE06_eV": 0.41, "gap_between_the_same_states_with_bare_exchange_eV": 4.7, "band_gap_with_spin_orbit_eV": null}, "ground_state": {"method": "r²SCAN+rVV10", "program": "dft", "energy_above_hull_meV_per_atom": 3, "band_gap_eV": 0.07, "band_gap_with_spin_orbit_eV": 0.0, "magnetic_order": "none"}, "notes_on_the_results": {"notes": ["On 64 k-points, with the screening and the empty bands cut off at 100 eV, G₀W₀'s gap is an unconverged 0.53 eV. Extrapolating the mesh, from 32 and 64 points, changes that by +0.04 eV. Extrapolating the basis, by runs with harder PAW files and cutoffs of up to 260 eV on a coarser mesh, and by a remainder that is fitted to higher cutoffs in small cells, changes it by −0.11 eV. The numerical error is about ±0.07 eV, mostly from the basis.", "Spin–orbit coupling leaves r²SCAN with little or no gap, so its effect isn't estimated.", "The gap with spin–orbit coupling isn't given. The coupling's effect is taken from r²SCAN's band edges, and without a hybrid the crystal has hardly any gap."]}, "run_times": {"this_property": ["G₀W₀@HSE06 quasiparticle energies with their ground state, 4 runs (8 atoms): from 28 s (4 k-points, 585 bands, 105 eV screening cutoff) to 91 s (4 k-points, 2,081 bands, 260 eV screening cutoff) on 16 vCPUs (AMD EPYC), summing to 3.2 min.", "G₀W₀@HSE06 quasiparticle energies with their ground state (8 atoms, 4×4×4 k-mesh, 544 bands, 100 eV screening cutoff): 1.7 min on 60 vCPUs (Intel Xeon).", "G₀W₀@HSE06 quasiparticle energies with their ground state (8 atoms, 4 k-points, 544 bands, 100 eV screening cutoff): 32 s on 4 vCPUs (AMD EPYC).", "r²SCAN+rVV10 single point with band energies (8 atoms, 200 k-points, bands at 11 k-points): 20 s on 4 vCPUs (AMD EPYC).", "r²SCAN single point, 2 runs (8 atoms): 9 s (4×4×4 k-mesh) and 27 s (432 k-points) on 4 vCPUs (AMD EPYC).", "r²SCAN single point with band energies (8 atoms, 200 k-points, bands at 162 k-points): 14 s on 16 vCPUs (AMD EPYC).", "r²SCAN single point with band energies, 2 runs (8 atoms, 200 k-points, bands at 3 k-points): 14 to 16 s each on 4 vCPUs (AMD EPYC).", "r²SCAN+SOC single point with band energies (8 atoms, 128 k-points, with a search for the band edges over many further k-points): 31 s on 16 vCPUs (AMD EPYC).", "Together these used 2.9 vCPU-hours."]}}